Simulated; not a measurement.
{"formula": "AgAuBr2F3", "space_group": "P-1", "property": "magnetic ground state among collinear orders", "method": {"name": "r²SCAN", "program": "dft", "known_error": "On insulators without a U in our tests, it told rightly whether a magnet has a net moment or is an antiferromagnet in 124 of 135, missed measured ordered moments by 0.4 μB on average, and gave an order to 9 of 22 that really have none. Its competing phases and elements may have used any of our builds. Put on one zero, their energies agreed within 0.13 meV per atom in nine of ten, but about one magnetic run in fifty ended in another state."}, "notes": ["The moments are spins alone, and a site's is that within a sphere whose radius is about 0.4 of its atom's shortest bond.", "The values with spin–orbit coupling rest on a further run, with no atom moved and the spins started along c. All the others leave it out."], "caution": "Some of these results are doubtful; see the notes after them.", "values": {"magnetic_order": "antiferromagnetic", "kind_of_order_is_decided_in_this_method": true, "net_moment_μB_per_formula_unit": 0.0, "site_moments_μB": {"Ag": [0.22, -0.22], "Br": [0.05, -0.05]}, "with_spin_orbit": {"sizes_of_spin_moments_μB": {"Ag": 0.21}}, "without_it_on_the_same_k_points": {"sizes_of_spin_moments_μB": {"Ag": 0.22}}, "list_of_orders": [{"order": "the ground state's order (spins opposed in all of the Ag–Ag pairs at 4.19 Å and none at 5.90 Å)", "energy_meV_per_magnetic_atom": -12.0}, {"order": "spins opposed in all of the Ag–Ag pairs at 4.19 Å and all at 5.90 Å", "energy_meV_per_magnetic_atom": -10.5}, {"order": "no moments", "energy_meV_per_magnetic_atom": 0}]}, "structure": {"cell": {"a": 4.19, "b": 6.341, "c": 5.897, "alpha": 87.77, "beta": 75.61, "gamma": 84.41}, "sites": [["Ag", "1a", 0, 0, 0], ["Au", "1g", 0, 0.5, 0.5], ["Br", "2i", 0.2693, 0.7862, 0.6204], ["F", "1d", 0.5, 0, 0], ["F", "2i", -0.0246, 0.6617, 0.2172]], "relaxed_in": "r²SCAN", "starting_structure": "a calculated one, made by putting other elements into a structure from the Materials Project or the Crystallography Open Database and relaxing it with the learned potential PET-OMat"}, "ground_state": {"method": "r²SCAN", "program": "dft", "energy_above_hull_meV_per_atom": 50}, "notes_on_the_results": {"notes": ["By their coarse meshes of k-points, the list's energies can be several meV off.", "Spins are opposed in all of the Ag–Ag pairs at 4.19 Å and in none at 5.90 Å. The spins form alternating (100) layers, 4.0 Å apart. The pairs that F bridges at over 140° are Ag–F–Ag at 4.19 Å (180°), all opposed.", "This is the lowest state found from 13 collinear starts. The list's distances and energies, per Ag, are from rougher runs with fewer k-points, on the structure relaxed from parallel spins. With the full k-points, and relaxed only where that promised a gain, this state lies 11.0 meV per Ag below the state without moments. Relaxing this order promised next to no gain, so its structure is the one to which the parallel start relaxed.", "In r²SCAN, a gap as narrow as this crystal's is often half the real one, or less."]}}